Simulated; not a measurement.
{"formula": "ScCu4Sn", "space_group": "F-43m", "property": "surface energy and work function", "of": {"face": "(1 0 0)", "termination": "half a plane of Sc, with 2 Cu at 0.88 Å beneath it as cut"}, "method": {"name": "r²SCAN on a slab", "program": "dft", "known_error": "In our r²SCAN tests, work functions were 0.2 eV too low on average and up to 0.7 (37 faces of 16 crystals), and five elements' mean surface energies within 21% of measurement; compounds' are untested."}, "notes": ["The surface stress is rough: in our test on one face of a metal, it went from 0.8 to 1.9 N/m with the mesh and the thickness.", "The cut leaves half of one plane on each side, and a face that ends in a whole plane can have very different values.", "The cut breaks 24.2 Sc–Cu (2.92 Å), 16.1 Cu–Cu (2.50 Å), 16.1 Cu–Sn (2.92 Å) and 8.1 Sc–Sn (3.05 Å) bonds per nm², for the two new faces together.", "The slab is bare and stoichiometric. A learned potential (PET-OMat) chose its cut and starting positions, from which r²SCAN relaxed it. A reconstruction may have been missed, and no other thickness was tried.", "The values leave out spin–orbit coupling."], "structure": {"cell": {"a": 7.041}, "sites": [["Sc", "4a", 0, 0, 0], ["Cu", "16e", 0.6255, 0.6255, 0.6255], ["Sn", "4c", 0.25, 0.25, 0.25]], "relaxed_in": "r²SCAN", "starting_structure": "a calculated one from the Materials Project", "slab": {"atoms": 48, "thickness_A": 14.1, "surface_cell": {"a": 7.04, "b": 7.04, "gamma": 90.0}}}, "values": {"surface_energy_J_per_m2": 1.27, "work_function_eV": 3.75, "tensile_surface_stress_averaged_over_directions_N_per_m": 1.9, "outer_atoms_move_out_from_slab_middle_A": {"Sc": -0.33}}, "ground_state": {"method": "r²SCAN", "program": "dft", "energy_above_hull_meV_per_atom": 98, "magnetic_order": "none"}, "notes_on_the_results": {"notes": ["Another cut of this face gives 1.29 J/m², as the mean of its two sides."]}, "run_times": {"this_property": ["The learned potential PET-OMat, first guess at the structure, which DFT may not use (6 atoms): 7 s on 4 vCPUs (AMD EPYC).", "The learned potential PET-OMat, screening and relaxations of candidate slabs, 3 runs (at most 112 atoms): from 35 s (1 face) to 2.6 min (7 faces) on 16 vCPUs, summing to 3.9 min.", "r²SCAN relaxation in a fixed cell (24 atoms, 64 k-points, cell with vacuum, 5 steps): 89 s on 4 vCPUs (Intel Xeon Platinum 8488C).", "r²SCAN relaxation in a fixed cell, 4 runs (cell with vacuum): from 51 s (24 atoms, 64 k-points, 4 steps) to 99 s (30 atoms, 48 k-points, 5 steps) on 16 vCPUs (Intel Xeon), summing to 5.5 min.", "r²SCAN single point, 5 runs: from 86 s (6 atoms, 1,936 k-points) to 4.2 min (12 atoms, 1,216 k-points) on 4 vCPUs (Intel Xeon), summing to 11 min.", "r²SCAN single point, 4 runs (cell with vacuum): from 31 s (24 atoms, 121 k-points) to 1.9 min (30 atoms, 88 k-points) on 16 vCPUs (Intel Xeon), summing to 5.3 min.", "Together these used 4.8 vCPU-hours.", "These runs were for 5 cuts of its faces together."]}}